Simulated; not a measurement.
{"formula": "Ba2CaO3", "space_group": "P-3m1", "property": "lattice thermal conductivity", "of": {"temperature_K": 300}, "method": {"name": "the phonons' Boltzmann equation with three-phonon, four-phonon and isotope scattering, and wave-like tunnelling between branches, on forces from r²SCAN", "program": "The DFT code, phono3py 4.13 and FourPhonon 1.3, with our own scripts for the force constants", "known_error": "In our tests near 300 K, some in PBEsol, crystals that were too anharmonic for this method or had imaginary modes came out at 0.3 to 4 times the measured value."}, "notes": ["Ba and Ca are ordered here on sites with like surroundings, over which a real sample may mix them at random. The conductivity is the ordered model's. Scattering by disorder is left out, so the disordered alloy's may be several times lower, above all where it mixes unlike masses.", "Wavevectors q are in the reciprocal axes of the conventional cell.", "The remaining notes are on the crystal's structure and ground state.", "The gap in r²SCAN is typically 20 to 30% too narrow, by our tests."], "caution": "Some of these results are doubtful; see the notes after them.", "values": {"conductivity_W_per_m_K": null}, "structure": {"cell": {"a": 3.728, "c": 9.281}, "sites": [["Ba", "2d", "1/3", "2/3", 0.3205], ["Ca", "1a", 0, 0, 0], ["O", "1b", 0, 0, 0.5], ["O", "2d", "1/3", "2/3", 0.8585]], "relaxed_in": "r²SCAN", "starting_structure": "a calculated one from the Open Quantum Materials Database"}, "ground_state": {"method": "r²SCAN", "program": "dft", "energy_above_hull_meV_per_atom": 89, "magnetic_order": "none"}, "notes_on_the_results": {"notes": ["The conductivity isn't settled, since at 300 K the calculated widths of its phonons are on average 9.3% of their frequencies, and we trust this perturbation theory only up to 8%. The fitted force constants give no imaginary phonon.", "The solution itself came to 2.10 W/(m K), as a mean over directions. That and the figures below may be far off, and count as no values. In our tests, crystals that were too anharmonic mostly came out at 0.4 to 0.9 times their measured conductivities, but CuI at 4 times. The force constants were fitted to the forces in 124 randomly displaced supercells, with Born charges found by perturbation theory with r²SCAN.", "By direction, the solution came to 2.04 W/(m K) in the plane of a and b, and 2.22 along c.", "The heat capacity is 2.04 MJ/(m³ K). In displacements as large as classical thermal motion's, the cubic forces are 16% of the harmonic ones. The strongest bonds set that figure, which says little of a loosely held atom. Over all the modes, most of which carry little heat, the phonons' widths are on average 9.3% of their frequencies. Four-phonon collisions make 15% of the scattering of those that carry the heat.", "Half of the heat is carried by phonons below 72 cm⁻¹, and nine tenths below 342, in a spectrum that reaches 464. Half is carried by free paths of over 4.7 nm, in modes that hold 2.9% of the heat capacity. Half is carried by phonons that are faster than 2.4 km/s, and half by those that live longer than 2.3 ps. These medians follow whichever modes still carry the heat, so more scattering can raise them.", "By frequency, in steps of 50 cm⁻¹ from zero, the shares of the heat are 38, 31, 10, 3, 3, 2, 4 and 7%, with 2% above 400. By branch, counted from the lowest at each wavevector, the first 6 carry 11, 21, 22, 12, 8 and 2%, and the other 12 together 24%.", "These are the 8 modes with the largest shares of the heat on this mesh of 2,023 wavevectors, each with its number of equivalent wavevectors, its frequency, speed and lifetime, and their joint share: branch 3 at q = (0, 0, 1/7), ×2, 27 cm⁻¹, 5.2 km/s, 57 ps, 5.6%; branch 3 at q = (1/17, 0, 0), ×6, 29 cm⁻¹, 4.7 km/s, 15 ps, 3.9%; branch 1 at q = (1/17, 0, 1/7), ×6, 21 cm⁻¹, 2.5 km/s, 52 ps, 3.2%; branch 2 at q = (1/17, 0, 1/7), ×6, 22 cm⁻¹, 2.6 km/s, 42 ps, 2.8%; branch 3 at q = (0, 1/17, 1/7), ×6, 40 cm⁻¹, 4.8 km/s, 11 ps, 2.4%; branch 2 at q = (0, 1/17, 1/7), ×6, 22 cm⁻¹, 2.7 km/s, 23 ps, 1.6%; branch 2 at q = (1/17, 0, 0), ×6, 18 cm⁻¹, 2.8 km/s, 14 ps, 1.3%; branch 2 at q = (0, 1/17, 2/7), ×6, 33 cm⁻¹, 2.6 km/s, 24 ps, 1.3%. The modes nearest Γ also stand for the longer waves that the mesh misses, so their shares, and those of the lowest frequencies, depend on the mesh.", "It would be 15% higher without four-phonon scattering, the same with one isotope of each element, and 1% lower by relaxation times, which treat every collision as resisting the flow. Tunnelling between modes gives 17% of it, or 0.36 W/(m K), which is left out of the shares of the heat above. Our own correction for the longest sound waves, which phono3py's mesh samples poorly, gives 8% of the conductivity. In grains of 100 nm, whose walls scatter every phonon, it is 1.79 W/(m K), or 85% as much. That includes 0.36 W/(m K) of tunnelling, which was calculated again with the walls' scattering added to the modes' widths. Of the heat in those grains, tunnelling aside, half is carried below 81 cm⁻¹ and nine tenths below 355, and the lowest three branches carry 45%. With tunnelling, the conductivity within such a grain is 1.83 W/(m K) along a, 1.83 along b and 1.72 along c. Tunnelling isn't calculated again for the mean values without four-phonon scattering and with one isotope of each element, but is held at 0.36 W/(m K).", "By the fitted force constants, the lowest optical mode at Γ is 60 cm⁻¹, moving the atoms mostly perpendicular to c, with 99% of its kinetic energy on Ba; and the lowest mode of the waves that double the cell, at A, is 41 cm⁻¹, moving the atoms mostly perpendicular to c, with 96% of its kinetic energy on Ba. A mode can be low because its atoms are heavy, so these shares needn't show which atom is held most loosely.", "At 300 K its phonons are strongly damped. Heat then also shifts their frequencies, which is left out, and can change the value by a third or more.", "A separate calculation of its harmonic spectrum, by frozen waves, found no imaginary mode at its own wavevectors."]}, "run_times": {"this_property": ["Drawing of randomly displaced supercells: 1 s on 4 vCPUs (Intel Xeon).", "r²SCAN single point, 128 runs: from 5 s (18 atoms, 2×2×2 k-mesh) to 22 s (30 atoms, 12 k-points) on 4 vCPUs, summing to 22 min.", "r²SCAN DFPT permittivity and Born charges with their ground state (6 atoms, 144 k-points, further k-points of its own for the field's response): 18 s on 4 vCPUs (AMD EPYC).", "phono3py and FourPhonon, phonon Boltzmann transport with three-phonon scattering and randomly sampled four-phonon processes, after a fit of force constants to given forces (6 atoms, 2,023 three-phonon q-points): 2.5 min on 16 vCPUs (Intel Xeon).", "Together these used 2.1 vCPU-hours."]}}